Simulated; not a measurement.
{"formula": "TlAgSeS", "space_group": "I2_12_12_1", "property": "relaxed structure and formation energy", "method": {"name": "r²SCAN+rVV10", "program": "dft"}, "notes": ["A learned potential took the relaxation's first steps, and DFT finished it. No distortion of lower symmetry was looked for, except any that an order of spins or orbitals brings, so the crystal may be unstable against one.", "The values with spin–orbit coupling rest on a further run, with no atom moved. All the others leave it out.", "The hull is built from a list of measured and predicted phases of these elements, in the same method. Most of those were relaxed by a learned potential and then loosely by DFT, which in a few left the potential's cell as it was.", "In our tests the cohesive energies of 22 transition metals missed by 0.4 eV per atom on average, and a compound carries its elements' errors in proportion.", "Without spin–orbit coupling, which lowers free atoms of Tl, Pb, Bi and Po, the cohesive energy is too high.", "The formation energy is relative to hcp Tl, fcc Ag, trigonal Se and orthorhombic S₈.", "Our list of phases has no other structure of this formula, so none was compared.", "r²SCAN+rVV10 puts Cu's and Ag's filled d levels too high, so such a compound's gap is typically 0.6 to 1.1 eV too narrow, and can close."], "caution": "Some of these results are doubtful; see the notes after them.", "values": {"formation_energy_eV_per_atom": -0.208, "energy_above_hull_meV_per_atom": 33, "cohesive_energy_eV_per_atom": 3.03, "band_gap_eV": 0.0, "states_at_fermi_level_per_eV_per_atom": 0.007, "unenhanced_sommerfeld_coefficient_mJ_per_K2_per_mol_of_atoms": 0.016, "density_g_per_cm3": 6.55, "volume_Å3_per_atom": 26.84, "magnetic_order": "none", "formation_energy_with_spin_orbit_eV_per_atom": -0.201, "band_gap_with_spin_orbit_eV": 0.0, "states_at_fermi_level_with_spin_orbit_per_eV_per_atom": 0.006, "dimensions_of_bonding": 3, "is_polar": false, "nearest_neighbours_Å": {"Ag–S": 2.5, "Tl–S": 2.58, "Ag–Se": 2.66}, "neighbours": {"Tl": "2 S at 2.58 Å and 2 Se at 2.66 Å [TlS₂Se₂ tetrahedron]", "Ag": "2 S at 2.50 Å and 2 Se at 2.66 Å [AgS₂Se₂ tetrahedron, angles 100 to 119°]", "Se": "2 Ag at 2.66 Å and 2 Tl at 2.66 Å", "S": "2 Ag at 2.50 Å and 2 Tl at 2.58 Å"}, "shortest_distances_of_other_pairs_Å": {"Ag–Ag": 3.89}, "lowest_mixture_of_other_formulas": [{"formula": "AgS2", "space_group": "Pa-3", "share_of_atoms": 0.375, "formation_energy_eV_per_atom": -0.093, "structure_is_by_analogy": true}, {"formula": "TlAgSe", "space_group": "Pnma", "share_of_atoms": 0.375, "formation_energy_eV_per_atom": -0.304, "structure_is_from": "the Materials Project"}, {"formula": "TlSe", "space_group": "I4/mcm", "share_of_atoms": 0.25, "formation_energy_eV_per_atom": -0.371, "structure_is_from": "the Materials Project"}], "energy_above_that_mixture_meV_per_atom": 33}, "structure": {"cell": {"a": 5.885, "b": 6.115, "c": 11.934}, "sites": [["Tl", "4c", 0, 0.25, 0.1267], ["Ag", "4c", 0, 0.25, 0.6066], ["Se", "4a", 0.7274, 0, 0.25], ["S", "4b", 0.25, 0.0069, 0]], "relaxed_in": "r²SCAN+rVV10", "before_relaxation": {"source": "a calculated one from the Open Quantum Materials Database", "space_group": "I2_12_12_1", "cell": {"a": 6.056, "b": 6.16, "c": 12.118}, "sites": [["Tl", "4c", 0, 0.25, 0.1243], ["Ag", "4c", 0, 0.25, 0.6105], ["Se", "4a", 0.7306, 0, 0.25], ["S", "4b", 0.25, 0.0014, 0]]}}, "notes_on_the_results": {"notes": ["The states at the Fermi level are averaged over about 0.1 eV. The mesh of k-points doesn't resolve so few, so they and the Sommerfeld coefficient are only rough.", "Through its 2 Se and 2 S, Tl shares corners with 4 Tl (Tl–S/Se–Tl 106 to 110°) and 8 Ag. Through its 2 Se and 2 S, Ag shares corners with 8 Tl and 4 Ag (Ag–S/Se–Ag 102 to 119°).", "No lower state came from starting with parallel spins.", "Any gap is under 0.05 eV, as the valence and conduction bands touch or nearly do.", "With spin–orbit coupling any gap is at most 0.02 eV."], "on_the_method": {"known_error": "On compounds with a large volume per atom in our tests, it missed measured formation enthalpies by 0.06 eV per atom and volumes by 1.7% on average. Its competing phases and elements may have used any of our builds. Put on one zero, their energies agreed within 0.13 meV per atom in nine of ten, but about one magnetic run in fifty ended in another state."}}, "run_times": {"relaxation_and_ground_state": ["The learned potential PET-MAD, first guess at the structure, which DFT may not use (8 atoms): 10 s on 4 vCPUs (AMD EPYC).", "r²SCAN+rVV10 single point, 4 runs (8 atoms): from 12 s to 35 s (both of those: 144 k-points, spin-polarised, light settings) on 4 vCPUs, summing to 98 s.", "r²SCAN+rVV10 single point (8 atoms, 432 k-points): 17 s on 16 vCPUs (Intel Xeon).", "r²SCAN+rVV10 relaxation (8 atoms, 200 k-points, 5 steps): 13 s on 16 vCPUs (Intel Xeon).", "r²SCAN+rVV10 single point with band energies, 2 runs (8 atoms, 240 k-points): 11 s (bands at 171 k-points) and 27 s (bands at 522 k-points) on 16 vCPUs.", "r²SCAN+rVV10 single point with band energies, 2 runs (8 atoms, 240 k-points): 14 s (bands at 19 k-points) and 34 s (bands at 13 k-points) on 4 vCPUs.", "r²SCAN+rVV10 single point with density of states (8 atoms, 5×5×5 k-mesh, 10×10×10 k-mesh for the density of states): 21 s on 16 vCPUs (Intel Xeon).", "r²SCAN+rVV10+SOC single point with density of states (8 atoms, 5×5×5 k-mesh, 10×10×10 k-mesh for the density of states): 1.9 min on 16 vCPUs (Intel Xeon).", "r²SCAN+rVV10+SOC single point with band energies (8 atoms, 5×5×5 k-mesh, bands at 11 k-points): 15 s on 16 vCPUs (Intel Xeon).", "Together these used 69 vCPU-minutes."]}}